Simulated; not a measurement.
{"formula": "LuMnO3", "space_group": "Pnma", "property": "electric field gradients and quadrupole couplings", "method": {"name": "r²SCAN+U (U = 1.7 eV on Mn)", "program": "dft", "known_error": "In our tests on 74 crystals, none a known magnet or with a U, 83 quadrupole couplings lay typically 10% from the measured ones, but small ones can be far off, and in four salts with nearly degenerate d orbitals Fe's Mössbauer splittings were mostly 1.6 to 3 times too large."}, "notes": ["The gradients are for atoms at rest. Vzz is the tensor's principal value of largest size. A coupling is the size of eQVzz/h, for the isotope's tabulated quadrupole moment Q (Stone, IAEA, INDC(NDS)-0833, 2021). A site's number counts its element's sites in the structure's order.", "Spin–orbit coupling is left out, which can move the gradients at and beside Lu. In our tests it moved some heavy elements' by next to nothing, and Bi's in Bi₂Se₃ by over half.", "The gradients are those of the magnetic state, whose order, uneven filling of the orbitals or slight distortion can give a site a gradient or an asymmetry that the structure's symmetry forbids. Where it makes a site's atoms differ, the largest is given. An NQR line leaves out the hyperfine field of that order, which would split it.", "The remaining notes are on the crystal's structure and ground state.", "A real form can lie above another if it is made at high pressure or temperature. DFT can also misrank two forms, as r²SCAN puts rutile above anatase, and hcp Co above bcc.", "In our tests on oxides, the gap in r²SCAN with a U missed measured ones by 0.5 eV on average, and was about as often too wide as too narrow.", "r²SCAN+U can choose the wrong magnetic order, or give one to a crystal that really has none."], "caution": "The crystal's structure or ground state is in some doubt; see the notes after the results.", "values": {"sites": {"Lu": {"Vzz_1e21_V_per_m2": -17.5, "asymmetry": 0.23, "isotope": "175Lu", "quadrupole_coupling_size_MHz": 1478, "highest_NQR_line_MHz": 315}, "Mn": {"Vzz_1e21_V_per_m2": -1.14, "asymmetry": 0.42, "Vzz_axis": "at 61° to its shortest bond (to O)", "isotope": "55Mn", "quadrupole_coupling_size_MHz": 9.14, "highest_NQR_line_MHz": 2.66}, "O1": {"Vzz_1e21_V_per_m2": 5.12, "asymmetry": 0.37, "isotope": "17O", "quadrupole_coupling_size_MHz": 3.17, "highest_NQR_line_MHz": 0.928}, "O2": {"Vzz_1e21_V_per_m2": 5.26, "asymmetry": 0.44, "isotope": "17O", "quadrupole_coupling_size_MHz": 3.25, "highest_NQR_line_MHz": 0.942}}}, "structure": {"cell": {"a": 5.775, "b": 7.327, "c": 5.205}, "sites": [["Lu", "4c", 0.0849, 0.25, 0.4808], ["Mn", "4a", 0, 0, 0], ["O", "4c", 0.4536, 0.25, 0.6252], ["O", "8d", 0.1707, 0.5586, 0.6974]], "relaxed_in": "r²SCAN+U (U = 1.7 eV on Mn)", "starting_structure": "a calculated one from the Materials Project"}, "ground_state": {"method": "r²SCAN+U", "program": "dft", "energy_above_hull_meV_per_atom": 34, "magnetic_order": "ferromagnetic"}, "notes_on_the_results": {"notes": ["By Löwdin's projections, Mn's d orbitals hold 5.06 electrons, and dxy + dx²−y² − (dxz + dyz)/2 − dz² is −0.16, with z along the axis of Vzz. These counts move charge from anions to cations, so they compare only between sites with like neighbours, and to about 0.03 electron. A positive imbalance makes Vzz more positive, but uneven p orbitals, which aren't counted, often outweigh it.", "The remaining notes are on the crystal's structure and ground state.", "The crystal lies 34 meV per atom above another structure of this formula, a measured one (COD 2200582) in space group P6_3cm.", "The gap depends on the magnetic order: on the k-points of the final runs in r²SCAN+U, an order with opposed spins at +4.3 meV per Mn has a gap about 0.8 eV wider than the given order's.", "The electrons with a U may settle in several states, and this is the lowest that a search found in this cell."]}, "run_times": {"this_property": ["r²SCAN+U single point with electric field gradients (20 atoms, 192 k-points, spin-polarised): 33 s on 16 vCPUs (AMD EPYC).", "r²SCAN+U single point (20 atoms, 192 k-points, spin-polarised): 45 s on 16 vCPUs (AMD EPYC).", "Together these used 21 vCPU-minutes."]}}